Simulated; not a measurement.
{"formula": "CaB6", "space_group": "Pm-3m", "property": "the elastic constants, and the bulk, shear and Young's moduli", "method": {"name": "small strains, starting from the crystal as relaxed in r²SCAN+D3", "program": "our DFT code", "run_in": "r²SCAN+D3", "as_run": ["Our DFT code strained the relaxed crystal, in r²SCAN+D3."], "in_general": "The cell is strained slightly along each independent direction, its atoms are relaxed, and the elastic constants are read from the stresses, in the ground state's own method and magnetic order. The moduli are Hill's means for a dense polycrystal at 0 K. They say how a perfect crystal gives at first, and nothing of when it yields or breaks. Our DFT code, VASP or ABINIT gives the forces and stresses, and our own scripts fit the constants to them. Outside our DFT code they also relax the atoms, and they correct VASP's stress for its cutoff."}, "notes": ["Our DFT code strained the relaxed crystal, in r²SCAN+D3."], "caution": "Some of these results are doubtful; see the notes after them.", "values": {"bulk_modulus_in_GPa": 158, "shear_modulus_in_GPa": 94, "Young's_modulus_in_GPa": 235}, "structure": {"cell": {"a": 4.122}, "sites": [["Ca", "1a", 0, 0, 0], ["B", "6f", 0.2017, 0.5, 0.5]], "relaxed_in": "r²SCAN+D3", "starting_structure": "a measured one from the Crystallography Open Database"}, "notes_on_the_results": {"notes": ["Elastic constants in GPa (atoms relaxed under strains of about 2%): C₁₁ = 463, C₁₂ = 5.5, C₄₄ = 46.5.", "A polycrystal, by Hill's mean: bulk modulus 158 GPa, shear modulus 93.8 GPa, Young's modulus 235 GPa, Poisson's ratio 0.25. The crystal is so anisotropic that the mean is only a rough guide, since Reuss's and Voigt's bounds put the shear modulus between 68.2 and 119 GPa."]}, "run_times": {"this_calculation": ["Our DFT code, r²SCAN+D3 relaxation in a fixed cell for the elastic constants, 2 runs (7 atoms, 17×17×17 k-mesh, 5 steps): 17 s each on 16 vCPUs (AMD EPYC)."]}}